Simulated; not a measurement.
{"property": "core-level binding energies and their shifts (XPS)", "surface": "bare Ru(0001)", "species": "N2O (nitrous oxide), adsorbed whole. 1 of its N is bonded to 3 Ru of the surface; its O is bonded to 1 Ru of the surface; 1 of its N is bonded to 1 Ru of the surface.", "structure_from": "r²SCAN+rVV10 in our DFT code relaxed it, after a search with a learned potential. It's the lowest structure found in which the adsorbate stays whole, but the search also met a lower product of a reaction. In that functional it lies at -1.41 eV from the clean slab and the free adsorbate.", "series": ["Core levels after adsorption of oxidants on bare Ru(0001), changing the oxidant", "Core levels after adsorption of N2O on the close-packed faces of bare metals, changing the metal", "Core levels after adsorption of N2O on the metals, nitrides and oxides that meet in selective deposition, changing the surface", "Core levels after adsorption of N2O on Ru(0001), changing how the surface is ended"], "slab": "The slab was cut from the bulk crystal, with 4 atomic layers. The lowest 2 are held at the bulk's places. Here its cell has 64 Ru, 2 N and O in all, on 1.01 nm², which makes 0.99 of the added species per nm².", "definition": "A binding energy is the energy that takes one electron out of that atom's core shell, with the other electrons relaxed and the nuclei held, as in the main line of an X-ray photoelectron spectrum (XPS). It counts from the Fermi level. For a shift from a gas, the clean face's work function is added. A shift is this line less the other, so that a positive one is a higher binding energy. Its initial-state part is the change in the depth of the shell's Kohn–Sham level without a hole, and its final-state part is the rest, which is negative where the hole is better screened. Satellites, multiplets and vibrations are left out.", "method": "Plane-wave PAW DFT in VASP 6.6.1, in r²SCAN, RPBE and PBEsol, all on that one structure, with a cutoff of 450 eV, real-space projectors, Gaussian smearing of 0.15 eV, a shifted 3×3 mesh, and the Coulomb kernel cut off across the vacuum. The PAW files are Ru, N_GW and O. Each energy is the difference of two self-consistent total energies, with and without the hole (ΔSCF). The hole is spherical and has no spin, and the rest of the core is frozen. The runs have no spin. The electron goes to the Fermi level. Our own classical correction, for a charge and its mirror image with the calculated dipole, takes out the repulsion of the hole's periodic images. Charges are Bader's, from critic2, and count the hole's own. They're only a rough guide to a shift, since a hole makes its atom's basin swell, and the border between two atoms of one element moves easily. So a species' gain of Bader electrons overstates what the hole draws from the slab, most of all where its atom is bonded to the surface. A bond here is a distance within about 0.4 Å of the sum of two covalent radii.", "scale": "The calculation gives only differences, so each functional is made to match one measured line of each element, which no shift depends on: O 1s at 539.9 eV in H2O gas (as given by Ozaki et al., 2016); N 1s at 405.52 eV in NH3 gas (as given by Jana and Herbert, 2023); Ru 3d5/2 at 280 eV from the Fermi level in ruthenium (as given by the X-Ray Data Booklet).", "known_errors": "Our lab check was on faces of metals, clean and with atoms or small molecules. r²SCAN missed 19 measured shifts of the substrate's own top atoms by 0.07 eV on average, or 20% of their mean size (RPBE by 0.06 eV and PBEsol by 0.06 eV), and by 0.1 at most, and had the right sign in 15 of the 15 of 0.2 eV or more. It missed 34 binding energies by 0.20 eV on average, or 0.05% (RPBE by 0.26 eV and PBEsol by 0.27 eV), and by 0.7 at most. In a change of those from one species or surface to another it missed by 0.29 eV, or 23% of the changes' mean size. That met our own marks. On the molecules by which we chose the PAW files, r²SCAN's shifts differed on average from those of all-electron PySCF, whose whole core relaxes, by 0.03 eV for O (2%; 8 molecules; 0.05 eV in the final-state part alone), 0.04 eV for N (1%; 8 molecules; 0.02 eV in the final-state part alone) and 0.34 eV for Ru (5%; 3 molecules; 0.07 eV in the final-state part alone). In tests on Al, Cu or Ru, a line moved by 0.02 eV on average and 0.07 at most with the holes twice as far apart, at the same coverage (6 holes, in PBEsol); by 0.01 eV on average and 0.02 at most with a finer k-mesh (6 holes, in PBEsol); by 0.04 eV on average and 0.14 at most with a cutoff of 600 eV and exact projectors (6 holes, in r²SCAN). At the top of a tall species the holes' distance moved one by 0.11 eV. No thicker slab of a metal was tested. No shift of a surface species from a free molecule was checked against measurements, and such a one also has the error of the face's vacuum level. The lines are for this coverage, and include the field of the species in the other cells. In three PBEsol tests outside metals, a quarter of the coverage moved a line by 0.14 to 0.37 eV, or 14 to 27% of the species' change to the vacuum level. A line also depends on its structure: bonds 0.02 Å shorter moved one molecule's Hf 4f by 0.22 eV.", "substrate": {"about": "Its own lines are of a hole in a supercell of 96 atoms of the bulk crystal, at the slab's calculated lattice. The scales' crystals have lattices of their own, so even a pure metal's line can differ a little from the one that sets its scale.", "binding_energy_eV": {"Ru 3d5/2": {"r²SCAN": 279.99, "RPBE": 280.0, "PBEsol": 279.99}}, "clean_face's_work_function_eV": {"r²SCAN": 5.05, "RPBE": 4.87, "PBEsol": 5.17}, "work_function_with_the_species_in_r²SCAN_eV": 5.42}, "lines": [{"line": "O 1s", "atom": "O1", "which_is": "O in N2O, bonded to N, and to Ru of the surface", "atoms_like_it_with_itself": 1, "bond_lengths_ang": {"N": [1.37], "surface Ru": [2.06]}, "height_over_the_clean_face's_outermost_heavy_atom_ang": 2.0, "binding_energy_eV": {"r²SCAN": 530.1, "RPBE": 530.21, "PBEsol": 530.38}, "shifts": [{"from": "free N2O's O bonded to N", "eV": {"r²SCAN": -6.66, "RPBE": -6.57, "PBEsol": -6.26}, "initial-state_part_in_r²SCAN_eV": -1.51, "final-state_part_in_r²SCAN_eV": -5.15}], "in_r²SCAN": {"bader_charge_without_and_with_the_hole_e": [-0.6, -0.45], "species'_gain_of_bader_electrons_with_the_hole": 0.8, "correction_for_the_hole's_images_already_included_eV": 0.0}}, {"line": "N 1s", "atom": "N2", "which_is": "N in N2O, bonded to N, and to 3 Ru of the surface", "atoms_like_it_with_itself": 1, "bond_lengths_ang": {"N": [1.36], "surface Ru": [1.99, 2.09, 2.09]}, "height_over_the_clean_face's_outermost_heavy_atom_ang": 1.3, "binding_energy_eV": {"r²SCAN": 398.14, "RPBE": 398.21, "PBEsol": 398.43}, "shifts": [{"from": "free N2O's N bonded to N", "eV": {"r²SCAN": -5.33, "RPBE": -5.19, "PBEsol": -4.87}, "initial-state_part_in_r²SCAN_eV": 0.13, "final-state_part_in_r²SCAN_eV": -5.46}], "in_r²SCAN": {"bader_charge_without_and_with_the_hole_e": [-0.6, -0.74], "species'_gain_of_bader_electrons_with_the_hole": 0.96, "correction_for_the_hole's_images_already_included_eV": 0.0}}, {"line": "N 1s", "atom": "N3", "which_is": "N in N2O, bonded to N and O, and to Ru of the surface", "atoms_like_it_with_itself": 1, "bond_lengths_ang": {"N": [1.36], "O": [1.37], "surface Ru": [2.13]}, "height_over_the_clean_face's_outermost_heavy_atom_ang": 2.0, "binding_energy_eV": {"r²SCAN": 399.06, "RPBE": 399.11, "PBEsol": 399.29}, "shifts": [{"from": "free N2O's N bonded to N and O", "eV": {"r²SCAN": -8.48, "RPBE": -8.21, "PBEsol": -7.93}, "initial-state_part_in_r²SCAN_eV": -2.91, "final-state_part_in_r²SCAN_eV": -5.57}], "in_r²SCAN": {"bader_charge_without_and_with_the_hole_e": [0.05, -0.26], "species'_gain_of_bader_electrons_with_the_hole": 0.94, "correction_for_the_hole's_images_already_included_eV": 0.0}}, {"line": "Ru 3d5/2", "atom": "Ru4", "which_is": "surface Ru bonded to 9 Ru, and to 2 N of the species", "atoms_like_it_with_itself": 1, "bond_lengths_ang": {"Ru": "2.56 to 2.87", "species N": [2.09, 2.13]}, "height_over_the_clean_face's_outermost_heavy_atom_ang": 0.0, "binding_energy_eV": {"r²SCAN": 279.88, "RPBE": 279.89, "PBEsol": 279.9}, "shifts": [{"from": "the substrate's own line", "eV": {"r²SCAN": -0.11, "RPBE": -0.1, "PBEsol": -0.09}, "initial-state_part_in_r²SCAN_eV": -0.09, "final-state_part_in_r²SCAN_eV": -0.02}], "in_r²SCAN": {"bader_charge_without_and_with_the_hole_e": [0.24, -0.08], "correction_for_the_hole's_images_already_included_eV": 0.0}}, {"line": "Ru 3d5/2", "atom": "Ru5", "which_is": "surface Ru bonded to 9 Ru, and to N of the species", "atoms_like_it_with_itself": 2, "bond_lengths_ang": {"Ru": "2.63 to 2.81", "species N": [2.09]}, "height_over_the_clean_face's_outermost_heavy_atom_ang": 0.1, "binding_energy_eV": {"r²SCAN": 279.82, "RPBE": 279.82, "PBEsol": 279.84}, "shifts": [{"from": "the substrate's own line", "eV": {"r²SCAN": -0.17, "RPBE": -0.17, "PBEsol": -0.15}, "initial-state_part_in_r²SCAN_eV": -0.08, "final-state_part_in_r²SCAN_eV": -0.09}], "in_r²SCAN": {"bader_charge_without_and_with_the_hole_e": [0.15, -0.13], "correction_for_the_hole's_images_already_included_eV": 0.0}}, {"line": "Ru 3d5/2", "atom": "Ru6", "which_is": "surface Ru bonded to 9 Ru, and to O of the species", "atoms_like_it_with_itself": 1, "bond_lengths_ang": {"Ru": "2.63 to 2.74", "species O": [2.06]}, "height_over_the_clean_face's_outermost_heavy_atom_ang": 0.1, "binding_energy_eV": {"r²SCAN": 279.83, "RPBE": 279.84, "PBEsol": 279.87}, "shifts": [{"from": "the substrate's own line", "eV": {"r²SCAN": -0.16, "RPBE": -0.15, "PBEsol": -0.13}, "initial-state_part_in_r²SCAN_eV": -0.06, "final-state_part_in_r²SCAN_eV": -0.1}], "in_r²SCAN": {"bader_charge_without_and_with_the_hole_e": [0.21, -0.09], "correction_for_the_hole's_images_already_included_eV": 0.0}}], "agreement_of_the_functionals": {"shifts_whose_sign_they_agree_on": 5, "shifts_whose_sign_they_disagree_on": 0, "other_shifts_within_0.1_eV_of_zero_in_one_or_more": 1, "their_mean_span": "0.25 eV, or 7% of the shifts' mean size"}, "clean_face's_top_atoms'_binding_energies_in_r²SCAN_eV": ["Ru bonded to 9 Ru, 0.0 Å deep: 279.65", "Ru bonded to 12 Ru, 2.0 Å deep: 280.16"], "structure": {"about": "In Å, with z along the outward normal. The atoms with lines are numbered, and the rest of the species and the slab's nearest atoms follow.", "cell_ang": [[10.788, 0.0, 0.0], [-5.394, 9.343, 0.0], [0.0, 0.0, 19.0]], "atoms": ["O1 0.00 0.00 0.00", "N2 -1.97 -0.83 -0.70", "N3 -0.82 -1.09 0.00", "Ru4 -0.66 -1.81 -2.00", "Ru5 -3.41 -1.78 -1.88", "Ru6 0.61 0.53 -1.89", "Ru -2.08 0.68 -1.97", "Ru -0.71 -3.35 -4.05", "Ru 0.65 -0.99 -4.04", "Ru -2.06 -0.99 -4.08", "Ru -0.69 1.34 -4.03", "Ru -3.41 -3.31 -4.02", "Ru -4.73 -1.01 -4.02", "Ru 0.64 -4.13 -2.00", "Ru -4.74 -4.08 -1.98", "Ru -6.08 -1.78 -1.98", "Ru 1.99 1.34 -4.04", "Ru 2.02 -1.79 -2.00", "Ru 3.33 0.56 -1.99", "Ru -0.71 2.92 -1.99", "Ru 1.98 2.90 -1.99", "Ru -2.07 -4.17 -2.00", "Ru -4.81 0.58 -2.00"]}, "run_times": ["the ground state of a slab in VASP, in PBEsol and then RPBE and then r²SCAN (67 atoms): 1,529 s on 16 vCPUs (Intel Xeon).", "a core hole of a slab in VASP, in PBEsol and then RPBE and then r²SCAN, 6 runs (67 atoms): 965 to 1,797 s each on 16 vCPUs (AMD EPYC, Intel Xeon)."]}